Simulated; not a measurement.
{"property": "hyperfine couplings of a paramagnetic defect, as ESR and ENDOR would see them", "host": "wurtzite AlN", "formula": "AlN", "defect": "Ge on a site of N", "symbol": "Ge_N", "charge": 1, "spin_S": "1", "method": "Every coupling is calculated by DFT, and not measured, in the plane-wave PAW program VASP 6.6.1 (a patched build), with the tensors as in Szász, Hornos, Marsman and Gali (Phys. Rev. B 88, 075202). Each is under its method's name: the screened hybrid HSE06; DD-PBE0, an unscreened hybrid with a share of 1/ε∞ = 0.236 of exact exchange (with ε∞ from r²SCAN in our DFT code); the meta-GGA r²SCAN; or the GGA PBEsol. With less exact exchange a trapped carrier tends to spread further. The cell has 160 sites, on r²SCAN's lattice from our DFT code, with the Γ point alone, a cutoff of 400 eV and the PAW files Al_GW, Ge_d_GW and N. The starting structure and the spin came from an earlier search over sites, shapes and spins, in r²SCAN and HSE06 in our DFT code. HSE06 relaxed it at that spin, aiming at forces under 0.05 eV/Å. Each method was then made self-consistent at that one structure and spin, from HSE06's orbitals. To show the one k-point's error, which is probably smaller in the hybrids, PBEsol was also run on a 2×2×2 Monkhorst–Pack mesh. The contact term includes VASP's perturbative term for the core's polarisation at N, which VASP finds with a GGA's potential in every method. It leaves out the frozen core's polarisation at Al and Ge. No zero-field splitting is given, since this method can't give one for spins on heavier atoms or on separate anions. The calculation is scalar-relativistic, with no spin–orbit coupling, and so has no g shift and no orbital term. It has no vibrations either. Nuclear spins, moments and abundances are from EasySpin's table, after Stone (IAEA INDC(NDS)-0658 and 0650).", "lab_check": "For nuclei other than transition-metal guests' own, the method passed its check against 73 measured couplings of 45 centres: HSE06's median error in a coupling's size was 7%, with 65 within 30%. DD-PBE0's was 7%, r²SCAN's 10% and PBEsol's 19%. HSE06's median error in 16 measured quadrupole couplings' sizes was 8%, and 58 of 71 centres had the point group of their source's model. Signs weren't checked, and many of the measured values were read from abstracts or from others' tables. Another 8 measured centres have no finished calculation.", "known_error": "In tests in HSE06 on a few centres, the largest coupling of the atom with the most spin changed by up to 7% in a cell twice as large (5 centres, in SiC, AlN, Si₃N₄ and HfO₂), by up to 3% with a higher cutoff and finer grids (9 centres), and by under 1% when relaxed further (10). In the first two of those tests, weaker couplings changed by up to 11% and 6%. All of those were at the Γ point. For five more centres in smaller cells of InGaZnO₄, In₂O₃ and ZnO, three of them at a mean-value point, the higher cutoff and finer grids changed none by over 4%. In narrower gaps the spin reaches further, and the errors are larger: for Se⁺ in Si, in PBEsol, 512 sites on a mesh changed the nearest Si's coupling by about 20%, and a weaker one by over a factor of two. Each PAW file was tested on a few small radicals or free ions, against all-electron X2C in PySCF in the same functional, with the coupling's operator by our own code. Each isotope below has VASP's error in a for the worst test with s-like spin, and for the worst with pure p or d spin, whose a comes from polarisation alone, where there was such a test. Those errors are percentages of the all-electron HSE06 value, and a positive one lies on the side away from zero. With p or d spin, much of r²SCAN's and PBEsol's difference from HSE06 in a is this error in the core's treatment, so b and the atoms' spins compare the functionals more fairly. The field gradients weren't tested in that way. Quadrupole couplings of B, Zn, Ga, Ge and In may be somewhat off. Searching 47 defects again, with three times the random moves, found a state that was over 0.1 eV lower at 5 of their 154 stable charges (3%), all in oxides.", "definitions": "Couplings are for H = S·A·I, with the state's whole spin S, and include the sign of the isotope's magnetic moment. The isotropic part a is the contact term. The axial part b is half of the dipolar principal value of largest size, so an axial tensor has a + 2b along its axis and a − b across it. At g = 2, 28.0 MHz splits a line by 1 mT. Vzz is the electric field gradient's principal value of largest size, and η is |Vxx − Vyy|/|Vzz|. In the methods other than HSE06, b and Vzz are from the principal values whose axes lie nearest to HSE06's. An atom's spin is the net spin, in electrons, of all the space that is nearer to it than to any other atom, so a vacancy's is shared among its neighbours. The parts by angular momentum are those within its PAW sphere, which misses much of a diffuse orbital and can take in some of a neighbour's. Places are in Å from the defect's middle. They and the axes are in the Cartesian frame of the primitive cell below. A small v is a vacancy.", "notes": ["The quadrupole coupling of Al may be somewhat too small, through its PAW file."], "structure_in_HSE06": {"in_words": "One Ge lies on a 4-fold site of N, with 4 Al at 2.28 to 2.42 Å. Of the host's other atoms, these have drawn together: Al–N from 3.08 to 2.28 Å.", "atoms_as_element_x_y_z_spin": ["Ge 0.00 0.00 0.00 0.93", "Al 0.00 -2.12 0.83 0.05", "Al -1.80 1.17 0.89 0.12", "Al 1.81 1.16 0.88 0.12", "Al 0.00 0.01 -2.42 0.11"]}, "spin_on_all_atoms_by_element": {"HSE06": {"Al": 0.47, "Ge": 0.93, "N": 0.6}, "DD-PBE0": {"Al": 0.47, "Ge": 0.93, "N": 0.6}, "r²SCAN": {"Al": 0.45, "Ge": 0.92, "N": 0.64}, "PBEsol": {"Al": 0.47, "Ge": 0.86, "N": 0.67}, "PBEsol on the mesh": {"Al": 0.49, "Ge": 0.86, "N": 0.65}}, "isotopes": {"⁷³Ge": {"I": "9/2", "γ/2π_MHz/T": -1.49, "Q_barn": -0.19, "natural_abundance_percent": 7.73, "tests_on_radicals": {"with s-like spin": {"all_electron_a_in_HSE06_MHz": -209, "VASP's_error_percent": {"HSE06": -3, "r²SCAN": -4, "PBEsol": 0}}, "with pure p spin": {"all_electron_a_in_HSE06_MHz": -60.2, "VASP's_error_percent": {"HSE06": -12, "r²SCAN": -18, "PBEsol": 1}}, "VASP's_error_in_b_in_HSE06_percent": -1}}, "²⁷Al": {"I": "5/2", "γ/2π_MHz/T": 11.103, "Q_barn": 0.1466, "natural_abundance_percent": 100.0, "tests_on_radicals": {"with s-like spin": {"all_electron_a_in_HSE06_MHz": 640, "VASP's_error_percent": {"HSE06": -1, "r²SCAN": -5, "PBEsol": 0}}, "with pure p spin": {"all_electron_a_in_HSE06_MHz": -118, "VASP's_error_percent": {"HSE06": 4, "r²SCAN": 11, "PBEsol": -4}}, "VASP's_error_in_b_in_HSE06_percent": 0}}, "¹⁴N": {"I": "1", "γ/2π_MHz/T": 3.078, "Q_barn": 0.02044, "natural_abundance_percent": 99.632, "tests_on_radicals": {"with s-like spin": {"all_electron_a_in_HSE06_MHz": 127, "VASP's_error_percent": {"HSE06": 2, "r²SCAN": 13, "PBEsol": 5}}, "with pure p spin": {"all_electron_a_in_HSE06_MHz": 26.2, "VASP's_error_percent": {"HSE06": 6, "r²SCAN": 67, "PBEsol": 22}}, "VASP's_error_in_b_in_HSE06_percent": 3}}}, "about_the_shells": "No symmetry was imposed on the runs. The approximate point group has those of the crystal's operations that keep the nearby atoms within 0.07 Å (0.2 Å in a flexible network, if its bonds match), and the main spins and their couplings within 15%, in HSE06 or on a mesh if one was run. Spins and tensors are averaged over it, since the supercell and its k-point often have less symmetry than the defect. Where they split like nuclei by more than that, the group found is too low. A shell is the nuclei of one element that lie about as far from the defect's middle and whose principal values match within about 5% of the largest, by symmetry or by chance. Its values are their mean, and its place, neighbours and axis are those of one of them. Only the defect's own atoms, those with the most spin and the most strongly coupled are given, and none that lies nearly as close to the defect's image in the next cell. The values are for one frozen structure, whose spin can be gathered on fewer atoms than ESR finds. A real centre that hops or tunnels between like distortions shows their average, and one on another of the host's sites may differ.", "approximate_point_group": "Cs", "shells": [{"nucleus": "⁷³Ge", "count": 1, "role": "the defect's own and the one with the most spin in HSE06", "place_Å": "0.00 0.00 0.00", "neighbours": "4 Al at 2.28 to 2.42 Å", "spin_on_each_atom": {"HSE06": 0.933, "DD-PBE0": 0.928, "r²SCAN": 0.915, "PBEsol": 0.859, "PBEsol on the mesh": 0.861}, "spin_in_its_sphere_in_HSE06": {"s": 0.014, "p": 0.628, "d": 0.003}, "isotropic_a_MHz": {"PBEsol": -1.31, "PBEsol on the mesh": -0.88}, "axial_b_MHz": {"HSE06": 16.4, "DD-PBE0": 16.4, "r²SCAN": 16.5, "PBEsol": 15.2, "PBEsol on the mesh": 15.2}, "principal_values_in_HSE06_MHz": [41.9, -7.93, -6.61], "axis_of_b_in_HSE06": "0.00 0.98 0.21", "quadrupole_coupling_eQVzz/h_MHz": {"HSE06": 140, "DD-PBE0": 140, "r²SCAN": 139, "PBEsol": 129, "PBEsol on the mesh": 131}, "η_in_HSE06": 0.01}, {"nucleus": "²⁷Al", "count": 2, "place_Å": "1.81 1.16 0.88", "from_the_nearest_atom_with_the_most_spin_Å": 2.32, "neighbours": "3 N at 1.84 to 1.87 Å and 1 Ge at 2.32 Å", "spin_on_each_atom": {"HSE06": 0.124, "DD-PBE0": 0.124, "r²SCAN": 0.118, "PBEsol": 0.115, "PBEsol on the mesh": 0.118}, "spin_in_its_sphere_in_HSE06": {"s": 0.008, "p": 0.035, "d": 0.015}, "isotropic_a_MHz": {"HSE06": 31.2, "DD-PBE0": 31.5, "r²SCAN": 31.2, "PBEsol": 29.1, "PBEsol on the mesh": 31.2}, "axial_b_MHz": {"HSE06": 8.36, "DD-PBE0": 8.37, "r²SCAN": 8.0, "PBEsol": 7.53, "PBEsol on the mesh": 7.66}, "principal_values_in_HSE06_MHz": [48.0, 23.2, 22.6], "axis_of_b_in_HSE06": "0.78 0.51 0.36", "quadrupole_coupling_eQVzz/h_MHz": {"HSE06": 10.3, "DD-PBE0": 10.3, "r²SCAN": 9.46, "PBEsol": 9.3, "PBEsol on the mesh": 9.44}, "η_in_HSE06": 0.4}, {"nucleus": "¹⁴N", "count": 2, "place_Å": "-1.60 0.96 -2.42", "from_the_nearest_atom_with_the_most_spin_Å": 3.05, "neighbours": "4 Al at 1.86 to 1.90 Å", "spin_on_each_atom": {"HSE06": 0.087, "DD-PBE0": 0.087, "r²SCAN": 0.091, "PBEsol": 0.091, "PBEsol on the mesh": 0.091}, "spin_in_its_sphere_in_HSE06": {"s": 0.007, "p": 0.057}, "isotropic_a_MHz": {"HSE06": 8.33, "DD-PBE0": 8.28, "r²SCAN": 9.51, "PBEsol": 7.1, "PBEsol on the mesh": 7.07}, "core's_part_of_a_in_HSE06_MHz": -2.04, "axial_b_MHz": {"HSE06": 2.23, "DD-PBE0": 2.23, "r²SCAN": 2.37, "PBEsol": 2.24, "PBEsol on the mesh": 2.22}, "principal_values_in_HSE06_MHz": [12.8, 6.12, 6.07], "axis_of_b_in_HSE06": "0.55 -0.34 0.76", "quadrupole_coupling_eQVzz/h_MHz": {"HSE06": 0.29, "DD-PBE0": 0.29, "r²SCAN": 0.29, "PBEsol": 0.26, "PBEsol on the mesh": 0.25}, "η_in_HSE06": 0.54}, {"nucleus": "²⁷Al", "count": 1, "place_Å": "0.00 0.01 -2.42", "from_the_nearest_atom_with_the_most_spin_Å": 2.42, "neighbours": "4 N at 1.86 to 2.28 Å and 1 Ge at 2.42 Å", "spin_on_each_atom": {"HSE06": 0.109, "DD-PBE0": 0.108, "r²SCAN": 0.102, "PBEsol": 0.1, "PBEsol on the mesh": 0.1}, "spin_in_its_sphere_in_HSE06": {"s": -0.001, "p": 0.025, "d": 0.02}, "isotropic_a_MHz": {"HSE06": -5.89, "DD-PBE0": -5.5, "r²SCAN": -4.41, "PBEsol": 0.5, "PBEsol on the mesh": 0.42}, "axial_b_MHz": {"HSE06": 6.82, "DD-PBE0": 6.81, "r²SCAN": 6.46, "PBEsol": 5.99, "PBEsol on the mesh": 6.02}, "principal_values_in_HSE06_MHz": [-12.8, -12.7, 7.75], "axis_of_b_in_HSE06": "0.00 -0.02 1.00", "quadrupole_coupling_eQVzz/h_MHz": {"HSE06": 15.7, "DD-PBE0": 15.7, "r²SCAN": 14.8, "PBEsol": 14.4, "PBEsol on the mesh": 14.5}, "η_in_HSE06": 0.1}, {"nucleus": "¹⁴N", "count": 2, "place_Å": "-3.13 0.06 0.17", "from_the_nearest_atom_with_the_most_spin_Å": 3.14, "neighbours": "4 Al at 1.87 to 1.91 Å", "spin_on_each_atom": {"HSE06": 0.077, "DD-PBE0": 0.077, "r²SCAN": 0.08, "PBEsol": 0.082, "PBEsol on the mesh": 0.075}, "spin_in_its_sphere_in_HSE06": {"s": 0.005, "p": 0.052}, "isotropic_a_MHz": {"HSE06": 6.58, "DD-PBE0": 6.53, "r²SCAN": 7.69, "PBEsol": 5.37, "PBEsol on the mesh": 6.24}, "core's_part_of_a_in_HSE06_MHz": -1.92, "axial_b_MHz": {"HSE06": 2.07, "DD-PBE0": 2.07, "r²SCAN": 2.18, "PBEsol": 2.12, "PBEsol on the mesh": 1.86}, "principal_values_in_HSE06_MHz": [10.7, 4.52, 4.5], "axis_of_b_in_HSE06": "1.00 -0.02 0.00", "quadrupole_coupling_eQVzz/h_MHz": {"HSE06": 0.3, "DD-PBE0": 0.3, "r²SCAN": 0.3, "PBEsol": 0.26, "PBEsol on the mesh": 0.27}, "η_in_HSE06": 0.53}, {"nucleus": "²⁷Al", "count": 2, "place_Å": "-1.63 0.98 -4.31", "from_the_nearest_atom_with_the_most_spin_Å": 4.71, "neighbours": "4 N at 1.86 to 1.93 Å", "spin_on_each_atom": {"HSE06": 0.008, "DD-PBE0": 0.008, "r²SCAN": 0.009, "PBEsol": 0.01, "PBEsol on the mesh": 0.01}, "spin_in_its_sphere_in_HSE06": {"s": 0.001, "p": 0.004, "d": 0.002}, "isotropic_a_MHz": {"HSE06": 5.76, "DD-PBE0": 5.88, "r²SCAN": 6.58, "PBEsol": 6.89, "PBEsol on the mesh": 7.15}, "axial_b_MHz": {"HSE06": 0.98, "DD-PBE0": 0.98, "r²SCAN": 1.04, "PBEsol": 1.07, "PBEsol on the mesh": 1.07}, "principal_values_in_HSE06_MHz": [7.71, 4.89, 4.68], "axis_of_b_in_HSE06": "-0.11 0.05 0.99", "quadrupole_coupling_eQVzz/h_MHz": {"HSE06": -5.83, "DD-PBE0": -5.83, "r²SCAN": -5.63, "PBEsol": -5.61, "PBEsol on the mesh": -5.63}, "η_in_HSE06": 0.98}, {"nucleus": "¹⁴N", "count": 1, "place_Å": "0.00 -1.81 2.69", "from_the_nearest_atom_with_the_most_spin_Å": 3.24, "neighbours": "4 Al at 1.88 to 1.91 Å", "spin_on_each_atom": {"HSE06": 0.05, "DD-PBE0": 0.05, "r²SCAN": 0.053, "PBEsol": 0.055, "PBEsol on the mesh": 0.054}, "spin_in_its_sphere_in_HSE06": {"s": 0.004, "p": 0.032}, "isotropic_a_MHz": {"HSE06": 4.44, "DD-PBE0": 4.42, "r²SCAN": 5.17, "PBEsol": 3.86, "PBEsol on the mesh": 4.11}, "core's_part_of_a_in_HSE06_MHz": -1.15, "axial_b_MHz": {"HSE06": 1.26, "DD-PBE0": 1.27, "r²SCAN": 1.38, "PBEsol": 1.34, "PBEsol on the mesh": 1.31}, "principal_values_in_HSE06_MHz": [6.97, 3.19, 3.16], "axis_of_b_in_HSE06": "0.00 -0.60 0.80", "quadrupole_coupling_eQVzz/h_MHz": {"HSE06": 0.36, "DD-PBE0": 0.36, "r²SCAN": 0.35, "PBEsol": 0.32, "PBEsol on the mesh": 0.3}, "η_in_HSE06": 0.03}, {"nucleus": "²⁷Al", "count": 1, "place_Å": "0.00 -2.12 0.83", "from_the_nearest_atom_with_the_most_spin_Å": 2.28, "neighbours": "3 N at 1.86 to 1.88 Å and 1 Ge at 2.28 Å", "spin_on_each_atom": {"HSE06": 0.054, "DD-PBE0": 0.055, "r²SCAN": 0.051, "PBEsol": 0.059, "PBEsol on the mesh": 0.056}, "spin_in_its_sphere_in_HSE06": {"p": 0.01, "d": 0.007}, "isotropic_a_MHz": {"HSE06": 0.23, "DD-PBE0": 0.61, "r²SCAN": -0.05, "PBEsol": 2.75, "PBEsol on the mesh": 1.28}, "axial_b_MHz": {"HSE06": 3.12, "DD-PBE0": 3.15, "r²SCAN": 3.01, "PBEsol": 3.31, "PBEsol on the mesh": 3.09}, "principal_values_in_HSE06_MHz": [6.47, -3.26, -2.53], "axis_of_b_in_HSE06": "0.00 0.99 -0.17", "quadrupole_coupling_eQVzz/h_MHz": {"HSE06": -4.77, "DD-PBE0": -4.76, "r²SCAN": -4.49, "PBEsol": -4.67, "PBEsol on the mesh": -4.48}, "η_in_HSE06": 0.92}], "agreement_between_methods": {"about": "Each is against HSE06. The overlap is 1 − Σ|s − s′|/Σ(|s| + |s′|) over all atoms, and is 1 where their spins are the same. The counts and the mean are over the shells above that have a principal value of 5 MHz or more in HSE06, and the mean is of the changes' sizes, in the principal value whose axis lies nearest to that of HSE06's largest. DD-PBE0 has nearly HSE06's share of exact exchange in this host, so their agreement is little test.", "DD-PBE0": {"overlap_of_the_atoms'_spins": 1.0, "shells_with_the_same_sign_of_a": "8 of 8", "same_strongest_shell": true, "mean_change_in_the_largest_principal_value_percent": 2}, "r²SCAN": {"overlap_of_the_atoms'_spins": 0.98, "shells_with_the_same_sign_of_a": "7 of 8", "same_strongest_shell": true, "mean_change_in_the_largest_principal_value_percent": 10}, "PBEsol": {"overlap_of_the_atoms'_spins": 0.95, "shells_with_the_same_sign_of_a": "6 of 8", "same_strongest_shell": true, "mean_change_in_the_largest_principal_value_percent": 23}}, "host_crystal": {"space_group": "P6_3mc", "primitive_cell_Å": ["3.1071 0.0000 0.0000", "-1.5536 2.6908 0.0000", "0.0000 0.0000 4.9789"], "supercell_matrix": [[-4, 0, 0], [1, -2, 2], [2, 5, 0]], "nearest_image_Å": 12.4}, "run_times": ["a rough start in PBEsol or PBEsol+U, an HSE06 relaxation, and the couplings in HSE06 and then in the three other methods, and in PBEsol on a mesh, in VASP (160 atoms): 4,596 s on 16 vCPUs (AMD EPYC)."]}